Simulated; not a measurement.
{"formula": "AgHg(BF4)F2", "space_group": "P1", "property": "band gap", "method": {"name": "HSE06, without phonons or spin–orbit coupling, but for the values that name the coupling", "program": "dft", "known_error": "In our tests on 80 compounds of Cu or Ag, HSE06 missed the measured gap by 0.35 eV on average, and was usually too narrow."}, "notes": ["The change that spin–orbit coupling makes to the gap is from HSE06 made self-consistent with it.", "Coordinates of k are in the reciprocal axes of the conventional cell."], "caution": "The crystal's structure or ground state is in some doubt; see the notes after the results.", "values": {"band_gap_eV": 3.86, "gap_type": "indirect", "valence_top_at": "zone-boundary point k = (0.5, 0, 0.5)", "conduction_bottom_at": "Γ", "least_direct_gap_eV": 3.97, "least_direct_gap_at": "Γ", "band_gap_with_spin_orbit_eV": 3.77, "least_direct_gap_with_spin_orbit_eV": 3.87}, "structure": {"cell": {"a": 5.223, "b": 6.384, "c": 4.529, "alpha": 85.68, "beta": 75.07, "gamma": 60.59}, "sites": [["Ag", "1a", 0, 0, 0], ["Hg", "1a", 0.8757, 0.5006, 0.3971], ["B", "1a", 0.5101, 0.0926, 0.6099], ["F", "1a", -0.0209, 0.6443, 0.0129], ["F", "1a", 0.3864, -0.0335, 0.5079], ["F", "1a", 0.4407, 0.3043, 0.4584], ["F", "1a", 0.3996, 0.1336, 0.9254], ["F", "1a", 0.7663, 0.3778, 0.7987], ["F", "1a", 0.8309, -0.0558, 0.5363]], "relaxed_in": "r²SCAN+rVV10", "starting_structure": "a calculated one from the Alexandria database"}, "ground_state": {"method": "r²SCAN+rVV10", "program": "dft", "energy_above_hull_meV_per_atom": 89, "band_gap_eV": 2.29, "band_gap_with_spin_orbit_eV": 2.21, "magnetic_order": "none"}, "notes_on_the_results": {"notes": ["The remaining notes are on the crystal's structure and ground state.", "The crystal's relaxation moved far from the starting structure.", "The crystal's strongest bonds, judged by their lengths, formed chains before its relaxation, and now form a three-dimensional network."]}, "run_times": {"this_property": ["HSE06 single point with band energies, 2 runs (9 atoms): 14 s (36 k-points, bands at 2 k-points) and 15 s (80 k-points, bands at 4 k-points) on 16 vCPUs (Intel Xeon).", "HSE06+SOC single point with band energies (9 atoms, 36 k-points, bands at 2 k-points): 39 s on 16 vCPUs (AMD EPYC).", "Together these used 18 vCPU-minutes."]}}